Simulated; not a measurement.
{"formula": "CdSbAsO6", "space_group": "P-31c", "property": "Bader charges", "method": {"name": "r²SCAN, with Bader's analysis of the density", "program": "our DFT code", "known_error": "In our tests on over 100 crystals, our DFT code's and VASP's mean charges of an element differed by 0.01 e in the median, and by about 0.3 e at most, in perchlorates, where our DFT code's match a calculation with all the electrons."}, "notes": ["A Bader charge is not an oxidation state: in a salt it's usually smaller, and in an alloy it also counts how the atoms share the space.", "Our own script averages the atoms' charges, and gives any maximum of the density on a bond between two like atoms of a non-metal or metalloid to those atoms.", "The values leave out spin–orbit coupling.", "The remaining notes are on the crystal's structure and ground state.", "The gap in r²SCAN is typically 20 to 30% too narrow, by our tests."], "structure": {"cell": {"a": 5.063, "c": 9.687}, "sites": [["Cd", "2b", 0, 0, 0], ["Sb", "2c", "1/3", "2/3", 0.25], ["As", "2d", "2/3", "1/3", 0.25], ["O", "12i", 0.0211, 0.3813, 0.6418]], "relaxed_in": "r²SCAN", "starting_structure": "a calculated one from the Alexandria database"}, "values": {"mean_charges_e": {"Cd": 1.45, "Sb": 3.06, "As": 2.86, "O": -1.23}, "mean_basin_volumes_Å3": {"Cd": 14.5, "Sb": 9.1, "As": 5.9, "O": 13.0}}, "ground_state": {"method": "r²SCAN", "program": "our DFT code", "energy_above_hull_meV_per_atom": 14, "magnetic_order": "none"}, "run_times": {"this_property": ["Our DFT code, r²SCAN single point with Bader charges (18 atoms, 256 k-points): 41 s on 4 vCPUs (Intel Xeon)."]}}